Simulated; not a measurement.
{"formula": "La3Rh4Si2", "space_group": "C2/m", "property": "relaxed structure and formation energy", "method": {"name": "r²SCAN", "program": "dft", "known_error": "On alloys and other crystals with few anions or none in our tests, it missed measured formation enthalpies by 0.05 eV per atom and volumes by 1.5% on average. Its competing phases and elements may have used any of our builds. Put on one zero, their energies agreed within 0.13 meV per atom in nine of ten, but about one magnetic run in fifty ended in another state."}, "notes": ["A learned potential took the relaxation's first steps, and DFT finished it. No distortion of lower symmetry was looked for, except any that an order of spins or orbitals brings, so the crystal may be unstable against one.", "The hull is built from a list of measured and predicted phases of these elements, in the same method. Most of those were relaxed by a learned potential and then loosely by DFT, which in a few left the potential's cell as it was.", "In our tests the cohesive energies of 22 transition metals missed by 0.4 eV per atom on average, and a compound carries its elements' errors in proportion.", "The states at the Fermi level are averaged over about 0.1 eV.", "A label such as La1 counts that element's sites, in the structure's order.", "The formation energy is relative to double hcp La, fcc Rh and diamond Si.", "Our list of phases has no other structure of this formula, so none was compared."], "values": {"formation_energy_eV_per_atom": -0.939, "energy_above_hull_meV_per_atom": 68, "cohesive_energy_eV_per_atom": 5.71, "band_gap_eV": 0.0, "states_at_fermi_level_per_eV_per_atom": 0.48, "unenhanced_sommerfeld_coefficient_mJ_per_K2_per_mol_of_atoms": 1.14, "density_g_per_cm3": 7.71, "volume_Å3_per_atom": 21.17, "magnetic_order": "none", "dimensions_of_bonding": 3, "is_polar": false, "nearest_neighbours_Å": {"Rh–Si": 2.35, "La–Rh": 2.98}, "neighbours": {"La1": "8 Rh (4 at 3.07, 2 at 3.50 and 2 at 3.55 Å) and 4 Si at 3.35 Å", "La2": "8 Rh (6 at 2.98 to 3.18 and 2 at 3.62 Å), 4 Si (1 at 3.18, 2 at 3.20 and 1 at 3.49 Å) and 1 La at 3.56 Å", "Rh1": "3 Si (2 at 2.35 and 1 at 2.46 Å), 2 Rh at 2.90 Å and 6 La at 3.02 to 3.62 Å", "Rh2": "1 Si at 2.39 Å, 2 Rh at 2.73 Å and 6 La (5 at 2.98 to 3.12 and 1 at 3.50 Å)", "Si": "4 Rh (2 at 2.35, 1 at 2.39 and 1 at 2.46 Å) and 5 La (1 at 3.18, 2 at 3.20 and 2 at 3.35 Å) [1 more La at 3.49 Å]"}, "shortest_distances_of_other_pairs_Å": {"Si–Si": 3.84}, "lowest_mixture_of_other_formulas": [{"formula": "LaRh2Si", "space_group": "Cmcm", "share_of_atoms": 0.444, "formation_energy_eV_per_atom": -1.071, "structure_is_by_analogy": true}, {"formula": "LaRhSi", "space_group": "P2_13", "share_of_atoms": 0.333, "formation_energy_eV_per_atom": -1.054, "structure_is_from": "the Materials Project"}, {"formula": "LaRh", "space_group": "P6_3/mmc", "share_of_atoms": 0.222, "formation_energy_eV_per_atom": -0.812, "structure_is_from": "Alexandria"}], "energy_above_that_mixture_meV_per_atom": 68}, "structure": {"cell": {"a": 11.221, "b": 4.168, "c": 8.778, "beta": 111.87}, "sites": [["La", "2a", 0, 0, 0], ["La", "4i", 0.3704, 0, 0.3064], ["Rh", "4i", 0.1549, 0, 0.4338], ["Rh", "4i", 0.2853, 0, 0.9251], ["Si", "4i", 0.3449, 0, 0.6907]], "relaxed_in": "r²SCAN", "before_relaxation": {"source": "a calculated one from the Alexandria database", "space_group": "C2/m", "cell": {"a": 11.128, "b": 4.192, "c": 8.846, "beta": 111.82}, "sites": [["La", "2a", 0, 0, 0], ["La", "4i", 0.3698, 0, 0.3065], ["Rh", "4i", 0.1513, 0, 0.4346], ["Rh", "4i", 0.2862, 0, 0.9249], ["Si", "4i", 0.3458, 0, 0.6904]]}}, "notes_on_the_results": {"notes": ["No lower state came from starting with parallel or opposed spins."]}, "run_times": {"relaxation_and_ground_state": ["The learned potential PET-MAD, first guess at the structure, which DFT may not use (9 atoms): 14 s on 4 vCPUs (AMD EPYC).", "r²SCAN single point, 5 runs (9 atoms): from 13 s (54 k-points, spin-polarised) to 17 s (240 k-points, light settings) on 4 vCPUs (AMD EPYC), summing to 74 s.", "r²SCAN single point, 9 runs: from 8 s (9 atoms, 189 k-points, spin-polarised, light settings) to 28 s (18 atoms, 120 k-points, spin-polarised, light settings) on 16 vCPUs (AMD EPYC), summing to 2.2 min.", "r²SCAN relaxation (9 atoms, 240 k-points, 7 steps): 16 s on 16 vCPUs (AMD EPYC).", "r²SCAN single point with band energies (9 atoms, 240 k-points, bands at 314 k-points): 17 s on 16 vCPUs (AMD EPYC).", "Together these used 50 vCPU-minutes."]}}